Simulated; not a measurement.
{"fragment": "NC(O)O", "formula": "CNO2", "face": "Cu(111)", "about": "Part of a network of reactions for the thermal atomic layer deposition of Cu on itself. The slab was cut from the crystal at rev-vdW-DF2's lattice (a = 3.608 Å), and is 6.2 Å thick, with its lowest 50% of atoms held. In rev-vdW-DF2's tests of this slab with Cl, CO and an adatom, a finer k-mesh than the energies' moved an energy of adsorption by up to 0.02 eV (1.4%), a wider cell (where the site was the same) by 0.03 eV (2.2%), and more held layers by 0.04 eV (3.0%), where the percentages are of those energies' mean size.", "method": "Plane-wave PAW DFT. rev-vdW-DF2 made the structures and vibrations, from starts that learned potentials proposed, and r²SCAN+rVV10, optB88-vdW and RPBE are single points on those structures. optB88-vdW is close kin to rev-vdW-DF2, so their agreement shows little, and RPBE has no dispersion, so it binds large fragments too weakly. A star marks what is adsorbed. Each fragment is alone in its cell on a clean face, where a film that grows is crowded and rough. Energies are electronic, with no zero-point energy unless they say so. The slab is Cu64, with its lowest 32 atoms held, in a cell of 0.90 nm² by 22.5 Å, with a dipole correction. Its k-mesh is 2×2 shifted for structures and 4×4 shifted for energies, which are extrapolated from a Gaussian smearing of 0.2 eV. Each energy had a search for lower electronic states. rev-vdW-DF2's also tested for a magnet, and the other methods have spin only where it found one. Free molecules and solids were relaxed in rev-vdW-DF2 too, in cells and meshes of their own, and each method has one cutoff for them and the slab. Atoms count as bonded within 1.22 times the sum of their covalent radii plus 0.1 Å, and hollows of different stacking aren't told apart. Wavenumbers are with the slab held still, so by the reduced mass the stretch of a bond to one of its atoms is too low, by up to about half where that atom is much the lighter.", "search": "The learned potential PET-MAD relaxed 112 starts, which were made by docking it at random sites. It then tried 64 changes to the lowest. Another learned potential relaxed 144 more starts. DFT relaxed 5 of the proposed structures.", "known_errors": ["Against 9 binding energies of H, O and small molecules on Ru, Rh and Ir, derived from measurements, the mean absolute error was 0.33 eV (29% of the mean size) in rev-vdW-DF2, 0.49 (43%) in r²SCAN+rVV10, 0.33 (29%) in optB88-vdW and 0.29 (25%) in RPBE. In rev-vdW-DF2, all of them were too strong. RPBE's error is mostly that of NH₃ and two alkanes, which it binds too weakly or not at all. In rev-vdW-DF2, 7 differences between them of over 0.2 eV (0.61 on average) were 25% off, and 100% had the right sign. So rev-vdW-DF2 missed our pass mark (0.2 eV and 25%, with differences under 50% off and 85% right in sign). Trends between faces are barely tested. No measured case had a halogen, a precursor or a large ligand, or was on Mo or a compound.", "A random 75 early fragments were searched again, about three times as hard and from another seed. In rev-vdW-DF2 that found a state over 0.1 eV lower (3% of a mean formation energy) in 6 of them, by at most 0.8 eV. The larger ones among them had had about 50 to 65 starts on PET-MAD, where later ones have 112."], "formation_energy_eV": {"reaction": "NH3(g) + CH4(g) + 2 H2O(g) → NC(O)O* + 5.5 H2(g)", "rev-vdW-DF2": 3.71, "r²SCAN+rVV10": 3.84, "optB88-vdW": 3.53, "RPBE": 4.75, "range": "1.22 eV, 31% of their mean size (0.31 eV without RPBE)", "signs": "agree"}, "in_rev-vdW-DF2": {"bonded": "N to 3 Cu; O to 1 Cu", "bonds_to_the_slab_Å": {"N1–Cu(s)": [1.91, 1.91, 1.93], "O3–Cu(s)": [1.96]}, "own_bonds_Å": {"N1–C2": 1.44, "C2–O3": 1.31, "C2–O4": 1.22}, "bader_charge_e": -1.27, "bader_charges_e": {"N1": -1.05, "C2": 1.91, "O3": -1.08, "O4": -1.06}, "work_function_eV": {"clean": 5.02, "with_it": 6.32}, "d_band_centre_of_the_bonded_atoms_when_clean_eV": -2.44, "largest_move_of_a_slab_atom_Å": 0.22, "wavenumbers_cm-1": "55 84 146 264 287 388 581 672 732 858 1077 1603", "poses_and_their_eV_above_it_on_the_structures_mesh": [["N to 3 Cu; O to 1 Cu", 0.0], ["N to 3 Cu; O to 1 Cu", 0.07], ["N to 3 Cu; C to 1 Cu; O to 2 Cu; O to 1 Cu", 0.29], ["N to 3 Cu; C to 1 Cu; O to 1 Cu; O to 2 Cu", 0.43]], "structure_Å": "N1 0.00 0.00 1.13; C2 -0.75 -0.39 2.29; O3 -1.89 -1.00 2.06; O4 -0.30 -0.13 3.40; Cu(s) 0.20 -1.48 -0.06; Cu(s) -1.17 0.95 -0.05; Cu(s) 1.46 0.87 0.21; Cu(s) -2.38 -1.37 0.20"}, "run_times": ["a search for a fragment's poses with the learned potential PET-MAD (68 atoms): 411 s on 16 vCPUs (AMD EPYC).", "relaxations with a learned potential, and not DFT (68 atoms): 16 s on one shared H100.", "rev-vdW-DF2 relaxation of a slab, 6 runs (64 to 68 atoms): 33 to 308 s each on 16 vCPUs (AMD EPYC, Intel Xeon).", "rev-vdW-DF2 single point on a slab, with a search for lower electronic states, 3 runs (64 to 68 atoms): 61 to 373 s each on 16 vCPUs (AMD EPYC, Intel Xeon).", "r²SCAN+rVV10 single point on a slab, with a search for lower electronic states, 2 runs (64 to 68 atoms): 156 to 259 s each on 16 vCPUs (AMD EPYC, Intel Xeon).", "optB88-vdW single point on a slab, with a search for lower electronic states, 2 runs (64 to 68 atoms): 51 to 89 s each on 16 vCPUs (AMD EPYC, Intel Xeon).", "RPBE single point on a slab, with a search for lower electronic states, 2 runs (64 to 68 atoms): 42 to 723 s each on 16 vCPUs (AMD EPYC, Intel Xeon).", "rev-vdW-DF2 force constants of an adsorbate by finite differences in the DFT code (68 atoms): 541 s on 16 vCPUs (Intel Xeon)."]}